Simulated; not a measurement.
{"formula": "LiCaP3O9", "space_group": "P-1", "property": "refractive index and optical absorption", "method": {"name": "r²SCAN by independent particles, moved to HSE06's gap, without excitons, local fields, phonons or spin–orbit coupling", "program": "dft", "known_error": "In our tests on 54 crystals with direct gaps over 1.2 eV, it missed the refractive index measured below the gap by 3% on average, while Abbe numbers were about a quarter too high, and absorption near the edge was often only half the measured."}, "notes": ["The onsets share the error of HSE06's gap. In our tests on 19 crystals other than halides to which it gave over 6 eV, HSE06 missed the measured gap, mostly an edge of absorption, by 0.65 eV on average, and was usually too narrow.", "The remaining notes are on the crystal's structure and ground state.", "The gap in r²SCAN is typically 20 to 30% too narrow, by our tests."], "structure": {"cell": {"a": 6.671, "b": 6.943, "c": 7.354, "alpha": 83.59, "beta": 81.11, "gamma": 81.9}, "sites": [["Li", "2i", 0.0332, 0.1662, 0.1743], ["Ca", "2i", 0.4831, 0.776, 0.8577], ["P", "2i", 0.0998, 0.6139, 0.212], ["P", "2i", 0.2821, 0.8443, 0.4482], ["P", "2i", 0.3495, 0.2924, 0.7705], ["O", "2i", 0.1382, 0.7602, 0.0498], ["O", "2i", 0.1376, 0.3628, 0.7031], ["O", "2i", 0.1652, 0.4028, 0.1917], ["O", "2i", 0.1829, 0.6691, 0.39], ["O", "2i", 0.2248, 0.8535, 0.6513], ["O", "2i", 0.2527, 0.022, 0.3174], ["O", "2i", 0.344, 0.1149, 0.9065], ["O", "2i", 0.4382, 0.4532, 0.8353], ["O", "2i", 0.4769, 0.2378, 0.5752]], "relaxed_in": "r²SCAN", "starting_structure": "a measured one from the Crystallography Open Database"}, "values": {"refractive_index_at_long_wavelengths": 1.6, "electronic_permittivity": 2.56, "refractive_index_at_589_nm": 1.61, "refractive_index_at_589_nm_by_polarisation": {"at 28° from a": 1.59, "at 40° from c": 1.61, "at 42° from b": 1.62}, "birefringence_at_long_wavelengths": 0.029, "birefringence_at_589_nm": 0.03, "abbe_number": 83, "onset_of_direct_absorption_at_1_per_μm_eV": 8.41, "onset_above_band_gap_eV": 0.68, "onset_of_direct_absorption_at_10_per_μm_eV": 9.34, "direct_absorption_at_589_nm_per_μm": 0, "efficiency_of_an_ideal_solar_cell_0.5_μm_thick_by_direct_absorption_percent": 0.0}, "ground_state": {"method": "r²SCAN", "program": "dft", "energy_above_hull_meV_per_atom": 0, "magnetic_order": "none"}, "notes_on_the_results": {"notes": ["Every transition is moved up by 1.18 eV, which makes the least direct gap 7.77 eV, as in HSE06. The band gap in HSE06 is 7.74 eV, and without phonons nothing is absorbed between the two.", "The transition across r²SCAN's least direct gap, at Γ, is weak: its Kane energy 2|p|²/m is 0.26 eV, as a mean over polarisations. The first transition at that point whose mean Kane energy is 1 eV or more lies 1.00 eV higher.", "Direct absorption that is under 1 per μm, but can still matter in a thick piece, begins at the least direct gap of 7.77 eV.", "Some polarisation reaches 1 per μm at 8.06 eV, and at 8.67 eV all of them do, a spread of 0.61 eV. The first polarisation lies at 33° from b and the last at 28° from a, 81° apart.", "Up to 15 eV, the mean ε₂, smoothed, has a peak of 3.5 at 11.7 eV."]}, "run_times": {"this_property": ["HSE06 single point with band energies (28 atoms, 3×3×3 k-mesh, bands at 8 k-points): 30 s on 16 vCPUs (AMD EPYC).", "r²SCAN single point with independent-particle optics, 2 runs (28 atoms, 60 k-points): 20 s (1 k-point for the optics, 68 empty bands) and 4.2 min (96 empty bands) on 16 vCPUs (AMD EPYC).", "Together these used 81 vCPU-minutes."]}}